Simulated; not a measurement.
{"formula": "Pd7Pt", "space_group": "Fm-3m", "property": "relaxed structure and formation energy", "method": {"name": "r²SCAN", "program": "dft", "known_error": "On alloys and other crystals with few anions or none in our tests, it missed measured formation enthalpies by 0.05 eV per atom and volumes by 1.5% on average. Its competing phases and elements may have used one too. Put on one zero, their energies agreed within 0.13 meV per atom in nine of ten, but about one magnetic run in fifty ended in another state."}, "notes": ["A learned potential took the relaxation's first steps, and DFT finished it. No distortion of lower symmetry was looked for, except any that an order of spins or orbitals brings, so the crystal may be unstable against one.", "The values with spin–orbit coupling rest on a further run, with no atom moved and the spins started along c. All the others leave it out.", "The hull is built from a list of measured and predicted phases of these elements, in the same method. Most of those were relaxed by a learned potential and then loosely by DFT, which in a few left the potential's cell as it was.", "In our tests the cohesive energies of 22 transition metals missed by 0.4 eV per atom on average, and a compound carries its elements' errors in proportion.", "The states at the Fermi level are averaged over about 0.1 eV.", "A label such as Pd1 counts that element's sites, in the structure's order.", "The formation energy is relative to fcc Pd (ferromagnetic in r²SCAN, unlike the real metal; the moments lower it by about 10 meV per atom) and fcc Pt.", "Our list of phases has no other structure of this formula, so none was compared.", "The magnetic orders were compared without spin–orbit coupling, which is strong on Pt, and can change which is lowest."], "caution": "Some of these results are doubtful; see the notes after them.", "structure": {"cell": {"a": 7.833}, "sites": [["Pd", "4a", 0, 0, 0], ["Pd", "24d", 0, 0.25, 0.25], ["Pt", "4b", 0.5, 0.5, 0.5]], "relaxed_in": "r²SCAN", "before_relaxation": {"source": "a calculated one from the Alexandria database", "space_group": "Fm-3m", "cell": {"a": 7.897}, "sites": [["Pd", "4a", 0, 0, 0], ["Pd", "24d", 0, 0.25, 0.25], ["Pt", "4b", 0.5, 0.5, 0.5]]}}, "values": {"formation_energy_eV_per_atom": -0.015, "energy_above_hull_meV_per_atom": 0, "cohesive_energy_eV_per_atom": 4.31, "band_gap_eV": 0.0, "states_at_fermi_level_per_eV_per_atom": 1.51, "unenhanced_sommerfeld_coefficient_mJ_per_K2_per_mol_of_atoms": 3.55, "density_g_per_cm3": 12.99, "volume_Å3_per_atom": 15.02, "magnetic_order": "ferromagnetic", "kind_of_order_is_decided_in_this_method": true, "net_moment_μB_per_formula_unit": 2.98, "formation_energy_with_spin_orbit_eV_per_atom": -0.018, "band_gap_with_spin_orbit_eV": 0.0, "states_at_fermi_level_with_spin_orbit_per_eV_per_atom": 1.65, "dimensions_of_bonding": 3, "is_polar": false, "nearest_neighbours_Å": {"Pd–Pd": 2.77, "Pd–Pt": 2.77}, "neighbours": {"Pd1": "12 Pd at 2.77 Å [cuboctahedron]", "Pd2": "10 Pd at 2.77 Å and 2 Pt at 2.77 Å [cuboctahedron]", "Pt": "12 Pd at 2.77 Å [cuboctahedron]"}, "lowest_mixture_of_other_formulas": [{"formula": "Pd3Pt", "space_group": "Cmmm", "share_of_atoms": 0.5, "formation_energy_eV_per_atom": -0.026, "structure_is_by_analogy": true}, {"formula": "Pd", "share_of_atoms": 0.5}], "energy_above_that_mixture_meV_per_atom": -2}, "notes_on_the_results": {"notes": ["The relaxed crystal is itself among the listed phases, one from Alexandria.", "DFT often gives a metal weak moments that the real one lacks, so this one's may not be real."]}, "run_times": {"relaxation_and_ground_state": ["The learned potential PET-MAD, first guess at the structure, which DFT may not use (8 atoms): 11 s on 4 vCPUs (AMD EPYC).", "r²SCAN single point, 7 runs (8 atoms): from 6 s (7×7×7 k-mesh, light settings) to 14 s (9×9×9 k-mesh, spin-polarised) on 4 vCPUs (AMD EPYC), summing to 67 s.", "r²SCAN single point, 2 runs (16 atoms, 216 k-points, spin-polarised, light settings): 12 to 19 s each on 16 vCPUs (AMD EPYC).", "r²SCAN relaxation, 2 runs (8 atoms, 5 steps): 11 s (9×9×9 k-mesh) and 16 s (7×7×7 k-mesh, spin-polarised) on 4 vCPUs (AMD EPYC).", "r²SCAN single point, 7 runs (8 atoms, 7×7×7 k-mesh, spin-polarised, light settings): 12 to 37 s each on 4 vCPUs (AMD EPYC), summing to 2.6 min.", "r²SCAN single point with band energies (8 atoms, 9×9×9 k-mesh, bands at 72 k-points, spin-polarised): 17 s on 4 vCPUs (AMD EPYC).", "r²SCAN single point with density of states (8 atoms, 6×6×6 k-mesh, 12×12×12 k-mesh for the density of states, spin-polarised): 15 s on 4 vCPUs (AMD EPYC).", "r²SCAN+SOC single point with density of states (8 atoms, 6×6×6 k-mesh, 12×12×12 k-mesh for the density of states): 63 s on 16 vCPUs (AMD EPYC).", "Together these used 45 vCPU-minutes."]}}